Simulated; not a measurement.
{"formula": "Ba6SnO2", "space_group": "C2/m", "property": "one free layer's structure and bands, and the energy to peel it off the crystal", "method": {"name": "r²SCAN+rVV10", "program": "dft", "known_error": "Layers with moments or a Hubbard U are all but untested against measurement, and in our tests of r²SCAN+rVV10 on others its exfoliation energies lay within the wide scatter of measurements for three crystals and 35% under the one measurement for a fourth, and of gapless layers only graphene has been compared, whose work function it put 0.3 eV too low."}, "notes": ["Those differ slightly, which adds to the error of any difference between the runs, and can by itself fail a check.", "Energies are for each Å² that the layer has in the crystal.", "The layer's values leave out spin–orbit coupling.", "The free layer keeps the order of spins that it has within the crystal, and no other was tried.", "r²SCAN can give a metal moments that the real one lacks, so the layer's may be false, and so may the bands that it has with them.", "The layer was relaxed with about 14 Å of vacuum between its images, keeping its symmetry, and wasn't tested for distortions or unstable vibrations. Its cell is converged to about 0.3% by its stress, with any steps made between relaxations in fixed cells.", "The space group and the ground state are the bulk crystal's, as are the sizes of the errors in the later notes, though their warnings about the method hold for the layer too."], "caution": "Some of these results are doubtful; see the notes after them.", "structure": {"free_layer": {"layer_group_in_its_standard_setting": "c2/m11", "cell": {"a": 5.65, "b": 7.797, "gamma": 111.24}, "columns": ["element", "x", "y", "height_Å"], "atoms": [["Ba", 0.8493, 0.6986, -3.107], ["Ba", 0.5601, 0.1201, -2.048], ["Ba", 0.2336, 0.4671, -1.066], ["Ba", 0.7664, 0.5329, 1.066], ["Ba", 0.44, 0.8799, 2.048], ["Ba", 0.1507, 0.3014, 3.107], ["Sn", 0.0, 0.0, 0.0], ["O", 0.7277, 0.4555, -1.43], ["O", 0.2723, 0.5445, 1.43]], "relaxed_in": "r²SCAN+rVV10"}, "bulk_crystal": {"cell": {"a": 15.13, "b": 5.637, "c": 10.974, "beta": 128.05}, "sites": [["Ba", "4i", 0.009, 0, 0.3221], ["Ba", "4i", 0.2871, 0, 0.1337], ["Ba", "4i", 0.3363, 0, 0.7799], ["Sn", "2a", 0, 0, 0], ["O", "4i", 0.1989, 0, 0.8437]], "relaxed_in": "r²SCAN+rVV10", "starting_structure": "a calculated one from the Alexandria database"}}, "values": {"exfoliation_energy_meV_per_Å2": 30.2, "exfoliation_energy_meV_per_atom": 143, "exfoliation_energy_from_a_better_stacking_meV_per_Å2": 35.9, "layer_band_gap_eV": 0.0, "layer_states_at_fermi_level_per_eV_per_atom": 0.3, "layer_work_function_eV": 2.69, "layer_magnetic_order": "ferromagnetic", "layer_net_moment_μB_per_formula_unit": 0.28, "layer_thickness_between_outermost_nuclei_Å": 6.21, "layer_strain_when_freed_percent": {"least": -3.9, "greatest": 0.2}, "layer_spacing_in_the_crystal_Å": 8.64, "shortest_contact_between_layers_Å": 4.08}, "ground_state": {"method": "r²SCAN+rVV10", "program": "dft", "energy_above_hull_meV_per_atom": 110, "magnetic_order": "ferromagnetic", "kind_of_order_is_decided_in_this_method": false}, "notes_on_the_results": {"notes": ["By an estimate from runs of rigid layers, the crystal would gain 5.7 meV/Å² by sliding its layers to another stacking.", "The shortest contact between the crystal's layers is Ba–Ba, which may be partly a chemical bond, unlike those in the van der Waals crystals of our tests.", "The remaining notes are on the crystal's structure and ground state.", "The magnetic order is undecided, since a rougher run with opposed spins, which are slight within the atomic spheres, ended near or below parallel spins and wasn't followed up. DFT often gives a metal weak moments that the real one lacks, so this one's may not be real."]}, "run_times": {"this_property": ["r²SCAN+rVV10 single point, 41 runs (9 atoms, 800 k-points, spin-polarised): 98 s to 7.2 min each on 16 vCPUs (AMD EPYC), summing to 2.5 h.", "r²SCAN+rVV10 single point, 2 runs (9 atoms, 100 k-points, spin-polarised, cell with vacuum): 4.2 to 7.2 min each on 16 vCPUs (AMD EPYC).", "r²SCAN+rVV10 relaxation in a fixed cell, with its SCF unconverged, 3 runs (9 atoms, 100 k-points, spin-polarised, cell with vacuum): from 4.8 min to 11 min (2 steps) on 16 vCPUs (AMD EPYC), summing to 27 min.", "r²SCAN+rVV10 relaxation in a fixed cell, 13 runs (9 atoms, 100 k-points, spin-polarised, cell with vacuum): from 3.0 min (2 steps) to 14 min (6 steps) on 32 vCPUs (AMD EPYC), summing to 2.0 h.", "r²SCAN+rVV10 relaxation in a fixed cell, 5 runs (9 atoms, 100 k-points, spin-polarised, cell with vacuum): from 3.5 min (3 steps) to 15 min (6 steps) on 16 vCPUs (AMD EPYC), summing to 35 min.", "r²SCAN+rVV10 single point with band energies (9 atoms, 100 k-points, bands at 105 k-points, spin-polarised, cell with vacuum): 8.7 min on 16 vCPUs (AMD EPYC).", "Together these used 125 vCPU-hours."]}}